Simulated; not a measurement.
{"formula": "ScAl7N8", "space_group": "Cm", "property": "a dopant's or impurity's charge states, levels and formation energy", "of": {"defect": "Pt on Sc's site"}, "series": ["Guests on Sc's site in ScAl7N8 (Cm)", "Pt on Sc's site in different crystals"], "results": {"r²SCAN": {"method": {"name": "r²SCAN supercell at one k-point, searched from several starting structures in PBEsol, corrected for its size, and set against HSE06's band edges, with the energies of the states that are stable or nearly so from a larger supercell of 128 atoms", "program": "VASP 6.6.1 for the supercells and the alignment of the band edges, and our DFT code for the host's permittivities, gap in HSE06 and competing phases, with our own scripts for the search, the relaxations and the size correction", "known_error": "As it's run here, against 33 measured levels of 4d and 5d metals on a site (21 in Si or Ge), this method was 0.18 eV off on average, or 14% of the gap (35% at worst), and mostly too high, where guessing mid-gap is 26% off. Any that it didn't find in the gap (5) count as at its edge. That passed our mark. The tests of the method as it's run here weren't blind: the calculation, and our rules for which values count, were refined after results on those cases had been seen, though nothing was fitted to them. Formation energies were checked only for 8 interstitial 3d metals in Si, and were 0.43 eV (16%) from measured ones on average, and mostly too low.", "formation_energies": "They are VASP's, all raised by 0.07 eV, which is our DFT code's difference from it on single points at a charge of 0, each with its own elements. That is because VASP's PAW files here are lighter."}, "values": {"host_band_gap_in_HSE06_eV": 5.35, "stable_charges": [3, 2, 1, 0, -1, -2, -3], "further_charges_may_be_stable": true, "transition_levels": [{"charges": "+3/+2", "above_valence_band_eV": 0.52, "below_conduction_band_eV": 4.83}, {"charges": "+2/+1", "above_valence_band_eV": 1.2, "below_conduction_band_eV": 4.15}, {"charges": "+1/0", "above_valence_band_eV": 2.0, "below_conduction_band_eV": 3.35}, {"charges": "0/-1", "above_valence_band_eV": 3.12, "below_conduction_band_eV": 2.23}, {"charges": "-1/-2", "above_valence_band_eV": 3.85, "below_conduction_band_eV": 1.5}, {"charges": "-2/-3", "above_valence_band_eV": 4.37, "below_conduction_band_eV": 0.97}], "formation_energy_with_fermi_level_at_valence_band_top_eV": {"+3": 0.96, "+2": 1.48, "+1": 2.67, "0": 4.67, "-1": 7.79, "-2": 11.64, "-3": 16.01}, "formation_energy_with_fermi_level_in_mid_gap_eV": 4.67, "growth_for_these_energies": {"favours_the_defect": "most", "chemical_potentials_from_elements_at_0_K_eV": {"Pt": -0.39, "Sc": -3.33}, "in_equilibrium_with": ["the phases into which the crystal would decompose, in its place", "N₂ gas at 1000 K and 1 bar", "solid ScPt₃ from the Materials Project", "solid ScN from the Materials Project"]}, "unpaired_electrons": {"+3": 0, "+2": 1, "+1": 2, "0": 3, "-1": 2, "-2": 1, "-3": 0}, "capture_of_a_carrier": {"charge_before": -1, "captures": "hole", "zero_phonon_line_eV": 3.12, "relaxation_energy_eV": 0.81, "mean_phonon_energy_meV": 53, "huang_rhys_factor": 15.4, "classical_barrier_to_nonradiative_capture_eV": 1.64, "emission_peak_if_radiative_eV": 2.31, "emission_width_at_300_K_eV": 0.56}}, "bader_charges": {"method": "Bader's partition of r²SCAN's density in our DFT code, on VASP's structures and spins, in units of e. They are usually much smaller than formal charges.", "by_the_cell's_charge": {"+3": {"guest": 1.17, "atom_that_it_replaces": 1.87, "nearest_neighbours": [{"element": "N", "count": 4, "mean_charge": -1.69, "in_the_perfect_crystal": -2.34}]}, "+2": {"guest": 1.02, "atom_that_it_replaces": 1.87, "nearest_neighbours": [{"element": "N", "count": 4, "mean_charge": -1.82, "in_the_perfect_crystal": -2.34}]}, "+1": {"guest": 0.84, "atom_that_it_replaces": 1.87, "nearest_neighbours": [{"element": "N", "count": 4, "mean_charge": -1.94, "in_the_perfect_crystal": -2.34}]}, "0": {"guest": 0.62, "atom_that_it_replaces": 1.87, "nearest_neighbours": [{"element": "N", "count": 4, "mean_charge": -2.06, "in_the_perfect_crystal": -2.34}]}, "−1": {"guest": 0.26, "atom_that_it_replaces": 1.87, "nearest_neighbours": [{"element": "N", "count": 4, "mean_charge": -2.15, "in_the_perfect_crystal": -2.34}]}, "−2": {"guest": -0.16, "atom_that_it_replaces": 1.87, "nearest_neighbours": [{"element": "N", "count": 4, "mean_charge": -2.23, "in_the_perfect_crystal": -2.34}]}, "−3": {"guest": -0.67, "atom_that_it_replaces": 1.87, "nearest_neighbours": [{"element": "Al", "count": 1, "mean_charge": 2.49, "in_the_perfect_crystal": 2.5}, {"element": "N", "count": 4, "mean_charge": -2.29, "in_the_perfect_crystal": -2.34}]}}}, "second_code": {"method": "Our DFT code repeated the stable states in r²SCAN as single points on VASP's structures and spins, with its own PAW files and its own energies of the elements. It then searched each for a lower electronic state, with the spin free and the atoms held. The structures, the band edges, any change in a larger supercell and any hydrogen-like estimate are taken from the first calculation, so those aren't checked.", "levels_above_valence_band": {"(+3/+2)": {"VASP_eV": 0.52, "dft_eV": 0.56, "difference_as_percent_of_the_gap": 0.8}, "(+2/+1)": {"VASP_eV": 1.2, "dft_eV": 1.22, "difference_as_percent_of_the_gap": 0.5}, "(+1/0)": {"VASP_eV": 2.0, "dft_eV": 2.01, "difference_as_percent_of_the_gap": 0.3}, "(0/−1)": {"VASP_eV": 3.12, "dft_eV": 3.13, "difference_as_percent_of_the_gap": 0.1}, "(−1/−2)": {"VASP_eV": 3.85, "dft_eV": 3.83, "difference_as_percent_of_the_gap": -0.3}, "(−2/−3)": {"VASP_eV": 4.37, "dft_eV": 4.35, "difference_as_percent_of_the_gap": -0.3}}, "formation_energy_from_the_elements_in_mid_gap": {"VASP_eV": 7.54, "dft_eV": 7.61, "difference_as_percent": 1.0}, "search_by_charge": {"+3": "It found no state more than 0.05 eV lower.", "+2": "It found no state more than 0.05 eV lower.", "+1": "It found no state more than 0.05 eV lower.", "0": "It found no state more than 0.05 eV lower.", "−1": "It found no state more than 0.05 eV lower.", "−2": "It found no state more than 0.05 eV lower.", "−3": "It found no state more than 0.05 eV lower."}}, "g0w0": {"method": "Our DFT code ran G₀W₀ from r²SCAN, without spin–orbit coupling, on the host's own cell, with a k-mesh of 3×3×3, and on the defect's closed shells, with the supercell's 64 sites and one k-point. A closed shell's quasiparticle gives the level with the atoms held, and our own code corrects that for the cell's size, taking its charge as a point. VASP's energy of the relaxation that follows is added where an electron leaves, and subtracted where one arrives. A level that takes several electrons at once is the mean of its steps. These levels weren't converged in the cell's size or checked against measurements, and a d or f level can depend strongly on the functional from which G₀W₀ starts.", "host's_gap_eV": 5.98, "levels": {"(+3/+2)": {"r²SCAN's_level_as_percent_of_HSE06's_gap": 10, "G₀W₀'s_level_above_its_valence_band_eV": 0.45, "as_percent_of_its_gap": 7, "steps": [{"from_charge": 3, "to_charge": 2, "G₀W₀'s_level_with_the_atoms_held_eV": 0.91, "r²SCAN's_relaxation_energy_eV": 0.53, "change_in_a_larger_supercell_eV": 0.07}]}, "(−2/−3)": {"r²SCAN's_level_as_percent_of_HSE06's_gap": 82, "G₀W₀'s_level_above_its_valence_band_eV": 4.55, "as_percent_of_its_gap": 76, "steps": [{"from_charge": -3, "to_charge": -2, "G₀W₀'s_level_with_the_atoms_held_eV": 3.69, "r²SCAN's_relaxation_energy_eV": 0.79, "change_in_a_larger_supercell_eV": 0.07}]}}}}, "HSE06": {"method": {"name": "HSE06 supercell at one k-point, with the atoms relaxed from where r²SCAN left them after a search in PBEsol, and corrected for its size, with r²SCAN's changes of energy in a larger supercell of 128 atoms", "program": "Our DFT code, after the semilocal runs in VASP 6.6.1, with our own scripts for the search, the relaxations and the size correction", "known_error": "As it's run here, against 33 measured levels of 4d and 5d metals on a site (21 in Si or Ge), this method was 0.12 eV off on average, or 10% of the gap (32% at worst), and mostly too high, where guessing mid-gap is 26% off. Any that it didn't find in the gap (6) count as at its edge. That passed our mark. The tests of the method as it's run here weren't blind: the calculation, and our rules for which values count, were refined after results on those cases had been seen, though nothing was fitted to them."}, "values": {"host_band_gap_eV": 5.35, "stable_charges": [3, 2, 1, 0, -1, -2, -3], "transition_levels": [{"charges": "+3/+2", "above_valence_band_eV": 0.28, "below_conduction_band_eV": 5.07}, {"charges": "+2/+1", "above_valence_band_eV": 1.0, "below_conduction_band_eV": 4.35}, {"charges": "+1/0", "above_valence_band_eV": 1.83, "below_conduction_band_eV": 3.51}, {"charges": "0/-1", "above_valence_band_eV": 2.99, "below_conduction_band_eV": 2.36}, {"charges": "-1/-2", "above_valence_band_eV": 3.7, "below_conduction_band_eV": 1.64}, {"charges": "-2/-3", "above_valence_band_eV": 4.31, "below_conduction_band_eV": 1.03}], "capture_of_a_carrier": {"charge_before": -1, "captures": "hole", "zero_phonon_line_eV": 2.99, "relaxation_energy_eV": 0.84, "mean_phonon_energy_meV": 59, "huang_rhys_factor": 14.1, "classical_barrier_to_nonradiative_capture_eV": 1.38, "emission_peak_if_radiative_eV": 2.15, "emission_width_at_300_K_eV": 0.58}}}, "DD-RSH-CAM": {"method": {"name": "DD-RSH-CAM supercell at one k-point, with the atoms relaxed from where r²SCAN left them after a search in PBEsol, and corrected for its size, with r²SCAN's changes of energy in a larger supercell of 128 atoms", "program": "Our DFT code, after the semilocal runs in VASP 6.6.1, with our own scripts for the search, the relaxations and the size correction", "known_error": "As it's run here, against 31 measured levels of 4d and 5d metals on a site (21 in Si or Ge), this method was 0.17 eV off on average, or 13% of the gap (32% at worst), and mostly too high, where guessing mid-gap is 25% off. Any that it didn't find in the gap (6) count as at its edge. That passed our mark. It gave no value for 2 more. The tests of the method as it's run here weren't blind: the calculation, and our rules for which values count, were refined after results on those cases had been seen, though nothing was fitted to them."}, "values": {"host_band_gap_eV": 6.0, "stable_charges": [3, 2, 1, 0, -1, -2, -3], "further_charges_may_be_stable": true, "transition_levels": [{"charges": "+3/+2", "above_valence_band_eV": 0.67, "below_conduction_band_eV": 5.34}, {"charges": "+2/+1", "above_valence_band_eV": 1.36, "below_conduction_band_eV": 4.64}, {"charges": "+1/0", "above_valence_band_eV": 2.18, "below_conduction_band_eV": 3.83}, {"charges": "0/-1", "above_valence_band_eV": 3.57, "below_conduction_band_eV": 2.44}, {"charges": "-1/-2", "above_valence_band_eV": 4.29, "below_conduction_band_eV": 1.72}, {"charges": "-2/-3", "above_valence_band_eV": 4.87, "below_conduction_band_eV": 1.13}], "capture_of_a_carrier": {"charge_before": -1, "captures": "hole", "zero_phonon_line_eV": 3.57, "relaxation_energy_eV": 0.8, "mean_phonon_energy_meV": 63, "huang_rhys_factor": 12.7, "classical_barrier_to_nonradiative_capture_eV": 2.4, "emission_peak_if_radiative_eV": 2.77, "emission_width_at_300_K_eV": 0.58}}}}, "agreement": "The functionals r²SCAN, HSE06 and DD-RSH-CAM agree that this defect can turn positive (a donor level) or negative (an acceptor level), and that it is stable at a charge of +3, +2, +1, 0, −1, −2 and −3. A level counts here however deep it is, and needn't dope the crystal. Further charges may be stable in r²SCAN and DD-RSH-CAM. Of the levels that can be compared, (+3/+2) differs most: r²SCAN, HSE06 and DD-RSH-CAM put it 10%, 5% and 11% of the way up their gaps, and differ by 6% of the gap. These results aren't independent: the hybrids start from r²SCAN's structures and spins, or from each other's, and try no other charge, and r²SCAN takes HSE06's band edges.", "formation_energy_from_the_elements_in_mid_gap": {"about": "The guest comes from its element at 0 K, and any atom that it replaces returns to its own, so no compound limits their chemical potentials. The Fermi level is in the middle of HSE06's gap, and each method has its own lowest charge there. The elements have r²SCAN's structures and magnetic orders in each method, but for weak moments and moves worth under 0.05 eV, and any change that r²SCAN found in a larger supercell is added in each. Unless it's noted otherwise, the r²SCAN and rev-vdW-DF2 values are VASP's, shifted by our DFT code's difference from it on single points in r²SCAN. The HSE06 value comes from the same code and supercells as its levels, with no dispersion forces. The rev-vdW-DF2 value comes from single points in VASP on r²SCAN's structures and spins, at each charge within 0.5 eV of the lowest in r²SCAN. HSE06's and rev-vdW-DF2's formation energies haven't been checked against measurements. HSE06's value rests on elemental Pt and Sc, and a hybrid is poorly suited to a metal with partly filled d bands.", "r²SCAN": {"program": "VASP, shifted towards our DFT code", "charge": 0, "energy_eV": 7.61}, "HSE06": {"program": "our DFT code", "charge": 0, "energy_eV": 7.58, "by_charge_with_fermi_level_at_valence_band_top_eV": {"+3": 4.47, "+2": 4.74, "+1": 5.74, "0": 7.58, "−1": 10.57, "−2": 14.27, "−3": 18.58}}, "rev-vdW-DF2": {"program": "VASP, shifted towards our DFT code", "charge": 0, "energy_eV": 7.53}, "agreement": {"on_the_sign": "they agree", "spread_eV": 0.08, "spread_as_percent_of_the_mean_size": 1}}, "explaining_quantities": {"about": "These are for the first supercell, and the charges that came out stable, except those whose energy is only an estimate. Each functional relaxes from the last one's structure, and stops once it's predicted to gain under 8 meV more (16 in r²SCAN, after its first step), so distances may be a few hundredths of an Å off its own minimum, or still the last one's. One k-point can split bonds that should be equal, by as much as 6% for a soft centre in a narrow gap, and so a splitting of that size doesn't show a real distortion. A guest's move off its site may be false too. Orbitals are Kohn–Sham ones at the supercell's one k-point, which misses the band edges, and count from that functional's own valence-band top with no correction for the cell's charge, so they aren't transition levels. The nearest atoms needn't all be bonded.", "host_band_edges_on_r²SCAN's_structure_with_the_mean_potentials_aligned": {"r²SCAN": {"valence_band_top_eV": 0.0, "conduction_band_bottom_eV": 4.67}, "HSE06": {"valence_band_top_eV": -0.62, "conduction_band_bottom_eV": 4.72}}, "host_static_permittivity_in_r²SCAN_principal_values": [8.4, 8.5, 10.1], "r²SCAN": {"moments_and_shares": "within VASP's atomic spheres", "nearest_atoms_of_the_replaced_atom_Å": {"N": [2.03, 2.03, 2.04, 2.07]}, "by_charge": {"+3": {"no_atom_moved_in_this_functional": true, "nearest_atoms_Å": {"N": [1.93, 1.94, 1.94, 2.02]}, "guest_off_its_site_Å": 0.11, "largest_move_of_a_host_atom_Å": 0.17, "the_cell's_moment_μB": 0, "highest_filled_orbital": {"eV": -0.11, "percent_on_the_guest": 3}, "lowest_empty_orbital": {"eV": 0.94, "percent_on_the_guest": 48}}, "+2": {"no_atom_moved_in_this_functional": true, "nearest_atoms_Å": {"N": [1.97, 1.99, 1.99, 2.04]}, "guest_off_its_site_Å": 0.15, "largest_move_of_a_host_atom_Å": 0.15, "the_cell's_moment_μB": 1, "moment_on_the_guest_μB": 0.41, "highest_filled_orbital": {"eV": 0.67, "percent_on_the_guest": 45}, "lowest_empty_orbital": {"eV": 1.29, "percent_on_the_guest": 48}}, "+1": {"no_atom_moved_in_this_functional": true, "nearest_atoms_Å": {"N": [2.04, 2.04, 2.05, 2.05]}, "guest_off_its_site_Å": 0.09, "largest_move_of_a_host_atom_Å": 0.12, "the_cell's_moment_μB": 2, "moment_on_the_guest_μB": 0.85, "highest_filled_orbital": {"eV": 1.1, "percent_on_the_guest": 47}, "lowest_empty_orbital": {"eV": 1.77, "percent_on_the_guest": 53}}, "0": {"no_atom_moved_in_this_functional": true, "nearest_atoms_Å": {"N": [2.08, 2.09, 2.1, 2.1]}, "guest_off_its_site_Å": 0.13, "largest_move_of_a_host_atom_Å": 0.14, "the_cell's_moment_μB": 3, "moment_on_the_guest_μB": 1.37, "highest_filled_orbital": {"eV": 1.35, "percent_on_the_guest": 50}, "lowest_empty_orbital": {"eV": 2.51, "percent_on_the_guest": 60}}, "-1": {"nearest_atoms_Å": {"N": [2.06, 2.19, 2.19, 2.19]}, "guest_off_its_site_Å": 0.43, "largest_move_of_a_host_atom_Å": 0.41, "the_cell's_moment_μB": 2, "moment_on_the_guest_μB": 0.93, "highest_filled_orbital": {"eV": 1.9, "percent_on_the_guest": 61}, "lowest_empty_orbital": {"eV": 2.85, "percent_on_the_guest": 62}}, "-2": {"nearest_atoms_Å": {"N": [2.06, 2.16, 2.18, 2.5]}, "guest_off_its_site_Å": 0.56, "largest_move_of_a_host_atom_Å": 0.44, "the_cell's_moment_μB": 1, "moment_on_the_guest_μB": 0.48, "highest_filled_orbital": {"eV": 2.31, "percent_on_the_guest": 58}, "lowest_empty_orbital": {"eV": 3.05, "percent_on_the_guest": 64}}, "-3": {"nearest_atoms_Å": {"N": [2.08, 2.14, 2.48, 2.5], "Al": [2.42]}, "guest_off_its_site_Å": 0.65, "largest_move_of_a_host_atom_Å": 0.43, "the_cell's_moment_μB": 0, "highest_filled_orbital": {"eV": 2.32, "percent_on_the_guest": 51}, "lowest_empty_orbital": {"eV": 5.36, "percent_on_the_guest": 0}}}}, "HSE06": {"moments_and_shares": "Hirshfeld's and Voronoi's, in our DFT code", "nearest_atoms_of_the_replaced_atom_Å": {"N": [2.02, 2.02, 2.03, 2.07]}, "by_charge": {"+3": {"nearest_atoms_Å": {"N": [1.9, 1.9, 1.9, 1.99]}, "guest_off_its_site_Å": 0.11, "largest_move_of_a_host_atom_Å": 0.19, "the_cell's_moment_μB": 0, "highest_filled_orbital": {"eV": -0.14, "percent_on_the_guest": 2}, "lowest_empty_orbital": {"eV": 1.9, "percent_on_the_guest": 35}}, "+2": {"nearest_atoms_Å": {"N": [1.95, 1.96, 1.96, 2.01]}, "guest_off_its_site_Å": 0.13, "largest_move_of_a_host_atom_Å": 0.17, "the_cell's_moment_μB": 1, "moment_on_the_guest_μB": 0.42, "highest_filled_orbital": {"eV": 0.71, "percent_on_the_guest": 31}, "lowest_empty_orbital": {"eV": 2.26, "percent_on_the_guest": 36}}, "+1": {"nearest_atoms_Å": {"N": [2.0, 2.03, 2.03, 2.03]}, "guest_off_its_site_Å": 0.06, "largest_move_of_a_host_atom_Å": 0.13, "the_cell's_moment_μB": 2, "moment_on_the_guest_μB": 0.9, "highest_filled_orbital": {"eV": 1.07, "percent_on_the_guest": 32}, "lowest_empty_orbital": {"eV": 2.76, "percent_on_the_guest": 40}}, "0": {"nearest_atoms_Å": {"N": [2.07, 2.08, 2.08, 2.08]}, "guest_off_its_site_Å": 0.1, "largest_move_of_a_host_atom_Å": 0.12, "the_cell's_moment_μB": 3, "moment_on_the_guest_μB": 1.49, "highest_filled_orbital": {"eV": 1.35, "percent_on_the_guest": 35}, "lowest_empty_orbital": {"eV": 3.44, "percent_on_the_guest": 45}}, "-1": {"nearest_atoms_Å": {"N": [2.07, 2.16, 2.16, 2.16]}, "guest_off_its_site_Å": 0.38, "largest_move_of_a_host_atom_Å": 0.39, "the_cell's_moment_μB": 2, "moment_on_the_guest_μB": 1.03, "highest_filled_orbital": {"eV": 1.92, "percent_on_the_guest": 43}, "lowest_empty_orbital": {"eV": 3.77, "percent_on_the_guest": 47}}, "-2": {"nearest_atoms_Å": {"N": [2.06, 2.14, 2.15, 2.48]}, "guest_off_its_site_Å": 0.52, "largest_move_of_a_host_atom_Å": 0.41, "the_cell's_moment_μB": 1, "moment_on_the_guest_μB": 0.54, "highest_filled_orbital": {"eV": 2.32, "percent_on_the_guest": 41}, "lowest_empty_orbital": {"eV": 4.11, "percent_on_the_guest": 47}}, "-3": {"nearest_atoms_Å": {"N": [2.07, 2.12, 2.48, 2.48], "Al": [2.45]}, "guest_off_its_site_Å": 0.62, "largest_move_of_a_host_atom_Å": 0.41, "the_cell's_moment_μB": 0, "highest_filled_orbital": {"eV": 2.5, "percent_on_the_guest": 34}, "lowest_empty_orbital": {"eV": 6.29, "percent_on_the_guest": 0}}}}, "DD-RSH-CAM": {"moments_and_shares": "Hirshfeld's and Voronoi's, in our DFT code", "nearest_atoms_of_the_replaced_atom_Å": {"N": [2.02, 2.02, 2.03, 2.07]}, "by_charge": {"+3": {"nearest_atoms_Å": {"N": [1.89, 1.9, 1.9, 1.98]}, "guest_off_its_site_Å": 0.09, "largest_move_of_a_host_atom_Å": 0.18, "the_cell's_moment_μB": 0, "highest_filled_orbital": {"eV": -0.17, "percent_on_the_guest": 1}, "lowest_empty_orbital": {"eV": 2.81, "percent_on_the_guest": 34}}, "+2": {"nearest_atoms_Å": {"N": [1.95, 1.95, 1.97, 2.0]}, "guest_off_its_site_Å": 0.11, "largest_move_of_a_host_atom_Å": 0.17, "the_cell's_moment_μB": 1, "moment_on_the_guest_μB": 0.42, "highest_filled_orbital": {"eV": 0.57, "percent_on_the_guest": 29}, "lowest_empty_orbital": {"eV": 3.13, "percent_on_the_guest": 36}}, "+1": {"nearest_atoms_Å": {"N": [1.99, 2.03, 2.04, 2.04]}, "guest_off_its_site_Å": 0.05, "largest_move_of_a_host_atom_Å": 0.12, "the_cell's_moment_μB": 2, "moment_on_the_guest_μB": 0.92, "highest_filled_orbital": {"eV": 0.95, "percent_on_the_guest": 30}, "lowest_empty_orbital": {"eV": 3.63, "percent_on_the_guest": 40}}, "0": {"nearest_atoms_Å": {"N": [2.07, 2.09, 2.09, 2.09]}, "guest_off_its_site_Å": 0.09, "largest_move_of_a_host_atom_Å": 0.11, "the_cell's_moment_μB": 3, "moment_on_the_guest_μB": 1.54, "highest_filled_orbital": {"eV": 1.21, "percent_on_the_guest": 31}, "lowest_empty_orbital": {"eV": 4.46, "percent_on_the_guest": 45}}, "-1": {"nearest_atoms_Å": {"N": [2.11, 2.16, 2.16, 2.16]}, "guest_off_its_site_Å": 0.33, "largest_move_of_a_host_atom_Å": 0.37, "the_cell's_moment_μB": 2, "moment_on_the_guest_μB": 1.13, "highest_filled_orbital": {"eV": 2.02, "percent_on_the_guest": 42}, "lowest_empty_orbital": {"eV": 4.87, "percent_on_the_guest": 49}}, "-2": {"nearest_atoms_Å": {"N": [2.08, 2.15, 2.16, 2.5]}, "guest_off_its_site_Å": 0.51, "largest_move_of_a_host_atom_Å": 0.41, "the_cell's_moment_μB": 1, "moment_on_the_guest_μB": 0.6, "highest_filled_orbital": {"eV": 2.36, "percent_on_the_guest": 39}, "lowest_empty_orbital": {"eV": 5.22, "percent_on_the_guest": 48}}, "-3": {"nearest_atoms_Å": {"N": [2.06, 2.12, 2.52, 2.52], "Al": [2.43]}, "guest_off_its_site_Å": 0.65, "largest_move_of_a_host_atom_Å": 0.41, "the_cell's_moment_μB": 0, "highest_filled_orbital": {"eV": 2.61, "percent_on_the_guest": 35}, "lowest_empty_orbital": {"eV": 7.16, "percent_on_the_guest": 1}}}}}, "structure": {"host": {"relaxed_in": "r²SCAN", "relaxed_by": "our DFT code", "cell": {"a": 10.037, "b": 6.322, "c": 7.426, "beta": 132.42}, "sites": [["Sc", "2a", 0, 0, 0], ["Al", "2a", 0.0914, 0, 0.6677], ["Al", "2a", 0.5068, 0, 0.0055], ["Al", "2a", 0.5827, 0, 0.6645], ["Al", "4b", 0.2545, 0.253, 0.5017], ["Al", "4b", 0.3413, 0.2476, 0.1728], ["N", "2a", 0.2063, 0, 1.0004], ["N", "2a", 0.2828, 0, 0.6684], ["N", "2a", 0.7005, 0, 0.0034], ["N", "2a", 0.7621, 0, 0.6476], ["N", "4b", 0.0329, 0.2643, 0.1804], ["N", "4b", 0.4455, 0.2523, 0.5034]], "starting_structure": "an ordered model of a disordered alloy, made by putting other elements into a structure from the Materials Project or the Crystallography Open Database and relaxing it with the learned potential PET-OMat"}, "defect_in_r²SCAN": {"supercell_vectors_Å": [[-5.012, 6.322, 5.48], [5.012, 6.322, -5.48], [-5.026, 6.322, -5.484]], "the_16_nearest_atoms_from_the_guest_by_charge_Å": {"+3": [["N", -0.49, 0.0, -1.87], ["N", -0.44, 1.63, 0.95], ["N", -0.44, -1.63, 0.95], ["N", 2.02, 0.0, 0.01], ["N", -2.89, 0.0, 0.01], ["Al", -2.42, 1.6, 0.94], ["Al", -2.42, -1.6, 0.94], ["Al", -2.47, 0.0, -1.85], ["Al", 0.2, 1.63, -2.74], ["Al", 0.2, -1.63, -2.74], ["Al", 0.21, 3.21, -0.03], ["Al", 0.21, -3.21, -0.03], ["Al", 0.2, 1.57, 2.81], ["Al", 0.2, -1.57, 2.81], ["Al", 2.66, 1.61, 0.97], ["Al", 2.65, -1.61, 0.97]], "+2": [["N", -0.48, 0.0, -1.91], ["N", -0.42, 1.61, 1.1], ["N", -0.42, -1.61, 1.1], ["N", 2.04, 0.0, 0.07], ["N", -2.86, 0.0, 0.09], ["Al", -2.43, 0.0, -1.79], ["Al", -2.37, -1.59, 1.05], ["Al", -2.37, 1.59, 1.05], ["Al", 0.2, -1.62, -2.67], ["Al", 0.2, 1.62, -2.67], ["Al", 0.2, -3.16, 0.08], ["Al", 0.2, 3.16, 0.08], ["Al", 2.69, 0.0, -1.78], ["Al", 2.65, 1.59, 1.05], ["Al", 2.65, -1.59, 1.05], ["Al", 0.2, 1.56, 2.9]], "+1": [["N", -0.53, 0.0, -1.97], ["N", 2.04, 0.0, 0.03], ["N", -0.46, 1.71, 1.04], ["N", -0.46, -1.71, 1.04], ["N", -2.89, 0.0, 0.04], ["Al", -2.38, -1.61, 0.98], ["Al", -2.38, 1.61, 0.98], ["Al", -2.44, 0.0, -1.84], ["Al", 0.14, -1.6, -2.71], ["Al", 0.14, 1.6, -2.71], ["Al", 0.15, -3.18, 0.02], ["Al", 0.15, 3.18, 0.02], ["Al", 2.64, 0.0, -1.83], ["Al", 2.61, 1.59, 0.99], ["Al", 2.61, -1.59, 0.99], ["Al", 0.15, 1.58, 2.81]], "0": [["N", -0.78, 0.0, -1.92], ["N", 2.09, 0.0, 0.05], ["N", -0.72, 1.68, 1.04], ["N", -0.72, -1.68, 1.04], ["Al", 2.47, 0.0, -1.8], ["Al", 2.44, 1.58, 1.0], ["Al", 2.44, -1.58, 1.0], ["Al", -0.08, -1.57, -2.67], ["Al", -0.08, 1.57, -2.67], ["Al", -0.07, -3.14, 0.05], ["Al", -0.07, 3.14, 0.05], ["Al", -2.6, -1.57, 0.97], ["Al", -2.6, 1.57, 0.97], ["Al", -0.08, 1.58, 2.79], ["Al", -0.08, -1.57, 2.79], ["Al", -2.67, 0.0, -1.78]], "-1": [["N", 2.06, 0.0, -0.01], ["N", -1.07, 1.63, 0.98], ["N", -1.07, -1.64, 0.98], ["N", -1.11, 0.0, -1.89], ["Al", 2.16, 1.59, 0.97], ["Al", 2.17, -1.59, 0.96], ["Al", 2.19, 0.0, -1.86], ["Al", -0.4, 1.54, -2.67], ["Al", -0.4, -1.54, -2.67], ["Al", -0.39, 3.1, 0.03], ["Al", -0.39, -3.1, 0.03], ["Al", -0.4, 1.57, 2.72], ["Al", -0.4, -1.57, 2.72], ["Al", -2.92, -1.54, 0.92], ["Al", -2.92, 1.54, 0.93], ["Al", -2.97, 0.0, -1.78]], "-2": [["N", 2.03, -0.32, 0.15], ["N", -1.17, 1.42, 1.14], ["N", -1.21, -0.24, -1.79], ["N", -1.08, -1.94, 1.15], ["Al", 2.07, 1.32, 1.07], ["Al", 2.1, -0.24, -1.71], ["Al", -0.42, 2.79, 0.15], ["Al", -0.43, 1.28, -2.49], ["Al", 2.11, -1.87, 1.11], ["Al", -0.46, -1.78, -2.52], ["Al", -0.46, 1.31, 2.84], ["N", 1.49, 1.34, -2.62], ["N", 1.56, 2.94, 0.16], ["Al", -0.45, -3.35, 0.18], ["Al", -0.45, -1.83, 2.84], ["Al", -3.0, 1.29, 1.06]], "-3": [["N", -1.33, -0.02, -1.6], ["N", 2.06, -0.02, 0.57], ["Al", 2.03, -0.02, -1.33], ["N", -1.07, 1.66, 1.5], ["N", -1.07, -1.69, 1.5], ["Al", -0.38, 1.49, -2.13], ["Al", -0.38, -1.52, -2.14], ["Al", 2.12, 1.57, 1.44], ["Al", 2.12, -1.61, 1.44], ["Al", -0.4, 3.03, 0.49], ["Al", -0.4, -3.06, 0.5], ["N", 1.55, 1.6, -2.33], ["N", 1.54, -1.63, -2.32], ["Al", -3.1, -0.02, -1.34], ["Al", -2.89, 1.52, 1.39], ["Al", -2.89, -1.55, 1.39]]}}}, "notes": {"on all the methods": ["Charges from +3 to −3 were calculated, in a supercell of 64 atoms whose images lie 9.8 Å apart. There, at one mean-value k-point, away from Γ, VASP relaxed 107 defect structures with PBEsol, and then, with r²SCAN, the best at each charge that the defect held. A relaxation stops, often at its first step in the second functional, once it is predicted to gain under 4 meV more in the first or 8 meV in the second (16 after its first step), and that gain is counted. One that runs out of steps may have up to 50 meV left. The size correction (after Kumagai and Oba) uses a static permittivity of 8.4 to 10.1 by axis. Of the structures in PBEsol, 60 began from random distortions, at charges of +3, +2, +1, 0, −1, −2 and −3. Where PBEsol left other forms near the best there, the lowest few were relaxed in r²SCAN too. Last, six in PBEsol began from the best structure of a nearby charge. That stage, with its finds carried to nearby charges, lowered the first supercell's own state by 0.07 eV at −1. Since the first supercell's size can decide between close structures, two more of them, at charges of −2 and −3, were relaxed in r²SCAN in a larger one too. No clearly lower state came of that.", "Only the nearest neighbours are listed, so longer bonds may be left out.", "Every value leaves out spin–orbit coupling, which in r²SCAN hardly changes the host's gap. It is strong in the 5d shell of Pt, so any level or spin that involves that shell is less sure.", "The host was relaxed with its symmetry kept. On a coarser k-mesh that both codes took, VASP's gap with the supercell's PAW files differs from our DFT code's in HSE06 by −0.011 eV (−0.2%), and in DD-RSH-CAM by −0.051 eV (−0.8%). The conduction-band bottom is set by our DFT code's gap, so depths below it from VASP's cells would change by as much against VASP's own.", "DD-RSH-CAM's share of exact exchange comes from the electronic permittivity in r²SCAN, and wasn't made self-consistent. Fitted to the screening in the random-phase approximation on r²SCAN's bands, its inverse range is 1.42 Å⁻¹.", "The search can still miss a lower structure. In 91 settled defects of a random sample, twelve further random starting structures at each charge that they held lowered the least energy at some Fermi level by over 0.1 eV in 11, in r²SCAN's first supercell. The median of those falls was 0.4 eV (17% of the gap), and the largest 1.9 eV. Counting unstable charges too, 27 of 424 states fell by over 0.1 eV. This record's values include no such further random structures.", "At a charge of −1, the stage with random starts replaced the search's earlier state, for a gain of under 0.5 eV. That earlier state didn't go on to any larger supercell or hybrid, where it could be the lower. ", "To scale any error here, 0.1 eV is 1.9% of this crystal's gap in HSE06. The tests and other runs of ours that the methods' notes cite mostly used earlier builds of the programs."], "on r²SCAN": ["Aligned by the mean electrostatic potential, HSE06's valence-band top lies 0.62 eV below r²SCAN's, and its conduction-band bottom 0.05 eV above r²SCAN's, whose gap is 4.67 eV with the supercell's settings. Unless it is said below, a deep level stays put while those edges move, so its depth changes by that edge's shift.", "With r²SCAN, VASP also relaxed the states that are stable or nearly so in a larger supercell, of 128 atoms whose images lie 11.9 Å apart, and corrected them likewise. That changed their energies by −0.11 eV at +3, −0.04 eV at +2, −0.06 eV at +1, −0.01 eV at 0, +0.02 eV at −1, +0.04 eV at −2 and +0.12 eV at −3. The results include those changes, while the structures and the relaxation that follows a capture are the first cell's. Any other charge takes the change of the nearest one that was repeated. Counting from the valence-band top, the first cell alone gave (+3/+2) at 0.45 eV; (+2/+1) at 1.21 eV; (+1/0) at 1.94 eV; (0/−1) at 3.10 eV; (−1/−2) at 3.82 eV; (−2/−3) at 4.30 eV.", "At a charge of +1, with two unpaired electrons and 53% of the atoms' spin on one Pt, it has 4 N at 2.05 Å, where Sc had 4 N at 2.02 to 2.07 Å. At a charge of 0, with three unpaired electrons and 58% of the atoms' spin on one Pt, it has 4 N at 2.09 Å, where Sc had 4 N at 2.02 to 2.07 Å. At a charge of +2, with one unpaired electron and 48% of the atoms' spin on one Pt, it has 4 N at 1.97 to 2.04 Å, where Sc had 4 N at 2.02 to 2.07 Å. At a charge of +3, it has 4 N at 1.93 to 2.02 Å, where Sc had 4 N at 2.02 to 2.07 Å. At a charge of −1, with two unpaired electrons and 58% of the atoms' spin on one Pt, it has 4 N at 2.06 to 2.19 Å, where Sc had 4 N at 2.02 to 2.07 Å, and lies 0.4 Å off the site.", "These energies put the crystal 84 meV per atom above its competing phases of other formulas, so it is taken as level with them, which narrows the chemical potentials' range or fixes them.", "At a charge of −1 the defect can capture a hole from the valence-band top, which frees 3.12 eV. The atoms then move, by 4.3 amu^½ Å in mass-weighted distance, and give 0.81 eV to phonons, so the emission peaks at 2.31 eV. Of that relaxation, 0.22 eV is the correction for the cell's size, mostly for the ions' polarisation beyond it. The motion and its forces are only those within the cell. By the forces that set off that motion, the phonons' mean energy is 53 meV, and so the Huang–Rhys factor is 15. That makes the band 0.49 eV wide at half its height in the cold, and 0.56 eV at 300 K. The two states' parabolas cross 1.6 eV up, which is the classical barrier to capture without light. Any error in HSE06's gap passes into these energies. Stiff modes rule the phonons' mean energy, so the Huang–Rhys factor is a lower bound. This isn't the light of a transition within Pt's own d or f shells, which wasn't calculated. The hole is taken from its band's edge, though by this method it first traps itself in this crystal, by 0.40 eV, which would lower the zero-phonon line by as much. In our tests of an earlier version of this method in GaN, emission peaks were 0.15 to 0.9 eV too low, or 4 to 26% of its gap.", "Where Pt has a partly filled d or f shell, its levels are less sure, since r²SCAN misplaces such a shell.", "N₂ is taken as no richer than at 1000 K and 1 bar, and all else is at 0 K. With the Fermi level less than 0.01 eV below the conduction-band bottom its energy is below zero, so it would form until it had pushed the Fermi level back. No growth is in equilibrium with so unstable a crystal. ", "The size correction reaches 2.4 eV in the first supercell, so the energy at a charge of +3 and −3 is less sure. The level (+3/+2) lies inside r²SCAN's own valence band, and would leave the gap if it moved with that edge to HSE06's. By this method, the last hole at a charge of +3 is bound hardly more deeply, if at all, than one that traps itself in the perfect crystal, which gains 0.40 eV with its self-interaction avoided. So it may belong or pass to the host, and that charge may not be stable. Its structure at a charge of −2 and −3 isn't described here, and may differ by bonds that are broken or made. HSE06 often makes so wide a gap too narrow, by a few tenths of an eV or, in the widest, by over 2 eV, so levels may lie further from one edge or both than is given, and one just inside the true gap may be missed. The edges' error also passes into the formation energies of charged states, and of those with a shallow or localised carrier.", "The chemical potentials rest on energies at 0 K in r²SCAN, by our DFT code, of the elements, the host and any competing phases, each relaxed within its symmetry and searched for lower magnetic states in small cells. Those phases were picked from lists of known and predicted crystals by earlier calculations and learned potentials' estimates, so one may have been missed. Unmeasured cells that seem to be only the host with a little of the guest weren't counted.", "No charge more positive than +3 was calculated, though it may reach one, so a level may be missing, and the formation energy too high."], "on HSE06": ["Our DFT code then relaxed the perfect cell and seven of the defect's structures in HSE06, on the same lattice. The perfect cell's atoms moved by up to 0.01 Å, which gained 0.01 eV, and the defect's structures were given the same moves beforehand. The valence-band top and the gap of 5.35 eV are HSE06's by our DFT code for the crystal's own cell, whose atoms were relaxed likewise, but on a k-mesh and with its symmetry kept. That hardly changed the gap.", "At each structure's end our DFT code searched for a lower electronic state, with the net spin free. The atoms were held in that search, so it can miss a state that is lower only once they have moved. For the states that count it found none more than 0.03 eV lower.", "With r²SCAN, VASP also relaxed the states that are stable or nearly so in a larger supercell, of 128 atoms whose images lie 11.9 Å apart, and corrected them likewise. That changed their energies by −0.11 eV at +3, −0.04 eV at +2, −0.06 eV at +1, −0.01 eV at 0, +0.02 eV at −1, +0.04 eV at −2 and +0.12 eV at −3. HSE06 wasn't run in that cell, and its energies at those charges are given the same changes. Any other charge takes the change of the nearest one that was repeated.", "As the Fermi level rises through the gap, the defect's charge goes from +3 to +2, then +1, then 0, then −1, then −2, then −3. (+3/+2) lies 0.28 eV above the valence-band top and 5.07 eV below the conduction-band bottom. (+2/+1) lies 1.00 eV above the valence-band top and 4.35 eV below the conduction-band bottom. (+1/0) lies 1.83 eV above the valence-band top and 3.51 eV below the conduction-band bottom. (0/−1) lies 2.99 eV above the valence-band top and 2.36 eV below the conduction-band bottom. (−1/−2) lies 3.70 eV above the valence-band top and 1.64 eV below the conduction-band bottom. (−2/−3) lies 4.31 eV above the valence-band top and 1.03 eV below the conduction-band bottom.", "Counting from the valence-band top, the study from r²SCAN's energies, in the same gap, has (+3/+2) at 0.52 eV; (+2/+1) at 1.20 eV; (+1/0) at 1.99 eV; (0/−1) at 3.12 eV; (−1/−2) at 3.85 eV; (−2/−3) at 4.37 eV.", "At a charge of +1, with two unpaired electrons and 45% of the atoms' spin on one Pt, it has 4 N at 2.00 to 2.03 Å, where Sc had 4 N at 2.02 to 2.06 Å. At a charge of +2, with one unpaired electron and 60% of the atoms' spin on one Pt and one N, it has 4 N at 1.95 to 2.01 Å, where Sc had 4 N at 2.02 to 2.06 Å. At a charge of 0, with three unpaired electrons and 49% of the atoms' spin on one Pt, it has 4 N at 2.08 Å, where Sc had 4 N at 2.02 to 2.06 Å. At a charge of +3, it has 4 N at 1.90 to 1.99 Å, where Sc had 4 N at 2.02 to 2.06 Å. At a charge of −1, with two unpaired electrons and 52% of the atoms' spin on one Pt, it has 4 N at 2.07 to 2.16 Å, where Sc had 4 N at 2.02 to 2.06 Å, and lies 0.4 Å off the site.", "The defect's own relaxation in HSE06 gained 0.05 eV at +3, 0.02 eV at +2, 0.01 eV at +1, 0.01 eV at 0, 0.01 eV at −1, 0.01 eV at −2 and 0.01 eV at −3.", "At a charge of −1 the defect can capture a hole from the valence-band top, which frees 2.99 eV. The atoms then move, by 4.0 amu^½ Å in mass-weighted distance, and give 0.84 eV to phonons, so the emission peaks at 2.15 eV. Of that relaxation, 0.23 eV is the correction for the cell's size, mostly for the ions' polarisation beyond it. The motion and its forces are only those within the cell. By the forces that set off that motion, the phonons' mean energy is 59 meV, and so the Huang–Rhys factor is 14. That makes the band 0.53 eV wide at half its height in the cold, and 0.58 eV at 300 K. The two states' parabolas cross 1.4 eV up, which is the classical barrier to capture without light. Any error in HSE06's gap passes into these energies. Stiff modes rule the phonons' mean energy, so the Huang–Rhys factor is a lower bound. This isn't the light of a transition within Pt's own d or f shells, which wasn't calculated. This hybrid's light, as it's calculated here, wasn't checked against measurement.", "Where Pt has a partly filled d or f shell, its levels are less sure, since its starting structures and spins come from semilocal functionals, and a hybrid too can misplace such a shell. That near the valence-band top, and at so high a charge, (+3/+2) may not lie in the gap at all, given the error of the correction for the cell's size.", "In the study in r²SCAN, the last hole at a charge of +3 is bound hardly more deeply, if at all, than one that traps itself in the perfect crystal, which gains 0.40 eV with its self-interaction avoided. So it may belong or pass to the host, and that charge may not be stable. HSE06 often makes so wide a gap too narrow, by a few tenths of an eV or, in the widest, by over 2 eV, so levels may lie further from one edge or both than is given, and one just inside the true gap may be missed."], "on DD-RSH-CAM": ["Our DFT code then relaxed the perfect cell and seven of the defect's structures in DD-RSH-CAM, on the same lattice. The perfect cell's atoms moved by up to 0.01 Å, which gained 0.01 eV, and the defect's structures were given the same moves beforehand. The valence-band top and the gap of 6.00 eV are DD-RSH-CAM's by our DFT code for the crystal's own cell, whose atoms were relaxed likewise, but on a k-mesh and with its symmetry kept. That hardly changed the gap. DD-RSH-CAM's share of exact exchange falls from 100% at short range to 22% at long range, which is the inverse of the crystal's electronic permittivity, and is half way between at 0.3 Å.", "At each structure's end our DFT code searched for a lower electronic state, with the net spin free. The atoms were held in that search, so it can miss a state that is lower only once they have moved. For the states that count it found none more than 0.03 eV lower.", "With r²SCAN, VASP also relaxed the states that are stable or nearly so in a larger supercell, of 128 atoms whose images lie 11.9 Å apart, and corrected them likewise. That changed their energies by −0.11 eV at +3, −0.04 eV at +2, −0.06 eV at +1, −0.01 eV at 0, +0.02 eV at −1, +0.04 eV at −2 and +0.12 eV at −3. DD-RSH-CAM wasn't run in that cell, and its energies at those charges are given the same changes. Any other charge takes the change of the nearest one that was repeated.", "As the Fermi level rises through the gap, the defect's charge goes from +3 to +2, then +1, then 0, then −1, then −2, then −3. (+3/+2) lies 0.67 eV above the valence-band top and 5.34 eV below the conduction-band bottom. (+2/+1) lies 1.36 eV above the valence-band top and 4.64 eV below the conduction-band bottom. (+1/0) lies 2.18 eV above the valence-band top and 3.83 eV below the conduction-band bottom. (0/−1) lies 3.57 eV above the valence-band top and 2.44 eV below the conduction-band bottom. (−1/−2) lies 4.29 eV above the valence-band top and 1.72 eV below the conduction-band bottom. (−2/−3) lies 4.87 eV above the valence-band top and 1.13 eV below the conduction-band bottom.", "Counting from the valence-band top, the study from r²SCAN's energies, in HSE06's gap of 5.3 eV, has (+3/+2) at 0.52 eV; (+2/+1) at 1.20 eV; (+1/0) at 1.99 eV; (0/−1) at 3.12 eV; (−1/−2) at 3.85 eV; (−2/−3) at 4.37 eV. That puts (+3/+2) 4.83 eV, (+2/+1) 4.15 eV, (+1/0) 3.35 eV, (0/−1) 2.23 eV, (−1/−2) 1.50 eV and (−2/−3) 0.98 eV below HSE06's conduction-band bottom.", "At a charge of +1, with two unpaired electrons and 46% of the atoms' spin on one Pt, it has 4 N at 1.99 to 2.04 Å, where Sc had 4 N at 2.02 to 2.06 Å. At a charge of +2, with one unpaired electron and 64% of the atoms' spin on one Pt and one N, it has 4 N at 1.95 to 2.00 Å, where Sc had 4 N at 2.02 to 2.06 Å. At a charge of 0, with three unpaired electrons and 51% of the atoms' spin on one Pt, it has 4 N at 2.08 Å, where Sc had 4 N at 2.02 to 2.06 Å. At a charge of +3, it has 4 N at 1.89 to 1.98 Å, where Sc had 4 N at 2.02 to 2.06 Å. At a charge of −1, with two unpaired electrons and 56% of the atoms' spin on one Pt, it has 4 N at 2.11 to 2.16 Å, where Sc had 4 N at 2.02 to 2.06 Å, and lies 0.3 Å off the site.", "The defect's own relaxation in DD-RSH-CAM gained 0.08 eV at +3, 0.04 eV at +2, 0.02 eV at +1, 0.01 eV at 0, 0.04 eV at −1, 0.03 eV at −2 and 0.03 eV at −3.", "At a charge of −1 the defect can capture a hole from the valence-band top, which frees 3.57 eV. The atoms then move, by 3.5 amu^½ Å in mass-weighted distance, and give 0.80 eV to phonons, so the emission peaks at 2.77 eV. Of that relaxation, 0.23 eV is the correction for the cell's size, mostly for the ions' polarisation beyond it. The motion and its forces are only those within the cell. By the forces that set off that motion, the phonons' mean energy is 63 meV, and so the Huang–Rhys factor is 13. That makes the band 0.53 eV wide at half its height in the cold, and 0.58 eV at 300 K. The two states' parabolas cross 2.4 eV up, which is the classical barrier to capture without light. Any error in DD-RSH-CAM's gap passes into these energies. Stiff modes rule the phonons' mean energy, so the Huang–Rhys factor is a lower bound. This isn't the light of a transition within Pt's own d or f shells, which wasn't calculated. This hybrid's light, as it's calculated here, wasn't checked against measurement.", "Where Pt has a partly filled d or f shell, its levels are less sure, since its starting structures and spins come from semilocal functionals, and a hybrid too can misplace such a shell.", "In the study in r²SCAN, the last hole at a charge of +3 is bound hardly more deeply, if at all, than one that traps itself in the perfect crystal, which gains 0.40 eV with its self-interaction avoided. So it may belong or pass to the host, and that charge may not be stable.", "No charge more positive than +3 was calculated, though it may reach one, so a level may be missing, and the formation energy too high."]}, "run_times": ["HSE06 single point, with a search for lower states, in our DFT code, 2 runs (64 atoms): 113 to 181 s each on 8 vCPUs (AMD EPYC, Intel Xeon).", "HSE06 relaxation, with a search for lower states, in our DFT code, 8 runs (64 atoms): 65 to 975 s each on 8 vCPUs (AMD EPYC, Intel Xeon).", "HSE06 band edges of the host in our DFT code (16 atoms): 15 s on 16 vCPUs (AMD EPYC).", "HSE06 relaxation of the host's own cell in our DFT code (16 atoms): 73 s on 8 vCPUs (Intel Xeon).", "HSE06 band edges of the host in our DFT code (16 atoms): 43 s on 8 vCPUs (AMD EPYC).", "DD-RSH-CAM single point, with a search for lower states, in our DFT code, 2 runs (64 atoms): 198 to 269 s each on 8 vCPUs (AMD EPYC).", "DD-RSH-CAM relaxation, with a search for lower states, in our DFT code, 8 runs (64 atoms): 95 to 2,585 s each on 8 vCPUs (AMD EPYC, Intel Xeon).", "DD-RSH-CAM band edges of the host in our DFT code (16 atoms): 23 s on 16 vCPUs (AMD EPYC).", "DD-RSH-CAM relaxation of the host's own cell in our DFT code (16 atoms): 127 s on 8 vCPUs (Intel Xeon).", "DD-RSH-CAM band edges of the host in our DFT code (16 atoms): 192 s on 8 vCPUs (Intel Xeon).", "HSE06 single point of a reference in our DFT code, 2 runs (1 to 2 atoms): 16 to 32 s each on 8 vCPUs (AMD EPYC).", "r²SCAN single point, with a search for lower states, in our DFT code, 8 runs (64 atoms): 51 to 114 s each on 8 vCPUs (AMD EPYC, Intel Xeon).", "r²SCAN single point of a reference in our DFT code, 2 runs (1 to 2 atoms): 3 to 15 s each on 8 vCPUs (AMD EPYC).", "G₀W₀ of the host in our DFT code (16 atoms): 14 s on 16 vCPUs (AMD EPYC).", "G₀W₀ of a doped supercell in our DFT code, 2 runs (64 atoms): 41 to 95 s each on 16 vCPUs (Intel Xeon)."]}